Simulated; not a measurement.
{"formula": "MgCrF6", "space_group": "R-3", "property": "surface energy and band edges", "of": {"face": "(0 1 -1 2)", "termination": "F, with 2 F at 1.33 Å beneath it as cut"}, "method": {"name": "r²SCAN+U (U = 1 eV on Cr) on a slab, with HSE06 for the band edges that are marked so", "program": "dft", "known_error": "Magnets with a gap are untested, and on ten faces of other crystals ionisation energies were on average 0.8 eV too low in r²SCAN and 0.4 eV off in HSE06, and up to 1.7 and 1.1 too low. No slab in those tests had a U."}, "notes": ["The slab was started in the crystal's magnetic order, and no other was tried at the face.", "The band edges are the crystal's own, and leave out the face's states in the gap.", "The moments are sizes, for each element's outermost atoms, however deep those lie. Each is within a sphere whose radius is about 0.4 of its atom's shortest bond, so a change in that bond at the face changes the value by that alone.", "The cut parts a slightly buckled plane of atoms, and a face that ends in the whole plane can have very different values.", "The cut breaks 7.6 Mg–F (1.98 Å) bonds per nm², for the two new faces together.", "The slab is bare and stoichiometric. A learned potential (PET-OMat) chose its cut and starting positions, from which r²SCAN+U relaxed it, with its middle held. A reconstruction may have been missed.", "The remaining notes are on the crystal's structure and ground state.", "In our tests on five chlorides and bromides, the gap in r²SCAN with a U was up to 1.5 eV too narrow. We have tested no fluoride, whose gap may be several eV too narrow.", "r²SCAN+U can choose the wrong magnetic order, or give one to a crystal that really has none."], "caution": "Some of these results are doubtful; see the notes after them.", "structure": {"cell": {"a": 5.019, "c": 13.201}, "sites": [["Mg", "3a", 0, 0, 0], ["Cr", "3b", 0, 0, 0.5], ["F", "18f", 0.0164, 0.3967, 0.2468]], "relaxed_in": "r²SCAN+U (U = 1 eV on Cr)", "starting_structure": "a measured one from the Crystallography Open Database", "slab": {"atoms": 40, "thickness_A": 18.2, "surface_cell": {"a": 5.02, "b": 5.27, "gamma": 90.0}}}, "values": {"surface_energy_J_per_m2": 0.37, "ionisation_energy_eV": 9.04, "electron_affinity_eV": 8.01, "ionisation_energy_hse06_eV": 10.58, "electron_affinity_hse06_eV": 7.46, "gap_at_face_eV": 0.67, "filled_surface_states_above_valence_top_eV": 0.36, "tensile_surface_stress_averaged_over_directions_N_per_m": 0.1, "outer_atoms_move_out_from_slab_middle_A": {"F": 0.07}, "moment_within_spheres_of_topmost_atoms_μB": {"Cr": 1.57}, "their_moment_within_spheres_in_the_crystal_μB": {"Cr": 1.64}}, "ground_state": {"method": "r²SCAN+U", "program": "dft", "energy_above_hull_meV_per_atom": 0, "magnetic_order": "ferromagnetic"}, "notes_on_the_results": {"notes": ["In HSE06 the crystal and the slab may have their open shells in different states, so its band edges are less sure.", "In the slab's middle, the orbitals that have a U started from the crystal's own filling. Near its faces they went on from a thinner slab's, which had started from that too. The free atoms were slightly shaken. Some or all of the outer Cr ions ended in another filling than the crystal's. The outer ions' other fillings weren't searched, and one may lie lower."]}, "run_times": {"this_property": ["The learned potential PET-OMat, first guess at the structure, which DFT may not use (8 atoms): 9 s on 4 vCPUs (AMD EPYC).", "The learned potential PET-OMat, screening and relaxations of candidate slabs, 3 runs (at most 96 atoms): from 90 s (1 face) to 4.8 min (14 faces) on 16 vCPUs, summing to 8.2 min.", "r²SCAN+U relaxation in a fixed cell, 12 runs (spin-polarised): from 8 s (8 atoms, 112 k-points, 5 steps) to 7.6 min (80 atoms, 15 k-points, cell with vacuum, 6 steps) on 16 vCPUs (AMD EPYC), summing to 27 min.", "r²SCAN+U single point, 2 runs (8 atoms, spin-polarised): 14 s (112 k-points) and 31 s (360 k-points) on 4 vCPUs (AMD EPYC).", "r²SCAN+U single point, 12 runs (spin-polarised): from 9 s (16 atoms, 72 k-points) to 3.6 min (80 atoms, 24 k-points, cell with vacuum) on 16 vCPUs (AMD EPYC), summing to 14 min.", "r²SCAN+U single point with band energies, 3 runs (spin-polarised, cell with vacuum): from 2.5 min (40 atoms, 36 k-points, bands at 38 k-points) to 6.1 min (80 atoms, 24 k-points, bands at 29 k-points) on 16 vCPUs (AMD EPYC), summing to 14 min.", "r²SCAN+U single point with band energies (8 atoms, 4×4×4 k-mesh, bands at 1 k-point, spin-polarised): 8 s on 4 vCPUs (AMD EPYC).", "HSE06 single point with band energies (8 atoms, 4×4×4 k-mesh, bands at 1 k-point, spin-polarised): 12 s on 16 vCPUs (AMD EPYC).", "HSE06 single point, with its SCF unconverged (24 atoms, 16 k-points, spin-polarised, cell with vacuum): 3.5 min on 16 vCPUs (AMD EPYC).", "HSE06 single point, 2 runs (spin-polarised, cell with vacuum): 69 min (24 atoms, 16 k-points) and 86 min (48 atoms, 8 k-points) on 16 vCPUs (AMD EPYC).", "Together these used 59 vCPU-hours.", "These runs were for 3 cuts of its faces together."]}}